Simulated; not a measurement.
{"formula": "NaCa2RhO4", "space_group": "Cmmm", "property": "relaxed structure and formation energy", "method": {"name": "r²SCAN", "program": "dft", "known_error": "On oxides and halides in our tests, it missed measured formation enthalpies by 0.07 eV per atom and volumes by 1% on average. Its competing phases and elements may have used any of our builds. Put on one zero, their energies agreed within 0.13 meV per atom in nine of ten, but about one magnetic run in fifty ended in another state."}, "notes": ["A learned potential took the relaxation's first steps, and DFT finished it. No distortion of lower symmetry was looked for, except any that an order of spins or orbitals brings, so the crystal may be unstable against one.", "The hull is built from a list of measured and predicted phases of these elements, in the same method. Most of those were relaxed by a learned potential and then loosely by DFT, which in a few left the potential's cell as it was.", "In our tests the cohesive energies of 22 transition metals missed by 0.4 eV per atom on average, and a compound carries its elements' errors in proportion.", "A label such as O1 counts that element's sites, in the structure's order.", "The formation energy is relative to bcc Na, fcc Ca, fcc Rh and O₂ molecules.", "Our list of phases has no other structure of this formula, so none was compared.", "In our tests on compounds of Rh, Ir, Pd, Pt or Au with oxygen or a halogen, the gap in r²SCAN was typically 30 to 50% narrower than HSE06's, which may itself be too wide."], "values": {"formation_energy_eV_per_atom": -2.257, "energy_above_hull_meV_per_atom": 28, "cohesive_energy_eV_per_atom": 5.01, "band_gap_eV": 1.31, "gap_is_direct": true, "least_direct_gap_eV": 1.31, "density_g_per_cm3": 4.58, "volume_Å3_per_atom": 12.24, "magnetic_order": "none", "dimensions_of_bonding": 3, "is_polar": false, "nearest_neighbours_Å": {"Rh–O": 2.13, "Ca–O": 2.3, "Na–O": 2.42}, "neighbours": {"Na": "6 O (2 at 2.42 and 4 at 2.51 Å) [NaO₆ octahedron, angles 81 to 99°]", "Ca": "6 O (2 at 2.30 and 4 at 2.32 Å) [CaO₆ octahedron, angles 82 to 98°]", "Rh": "6 O (4 at 2.13 and 2 at 2.16 Å) [RhO₆ octahedron, angles 80 to 100°]", "O1": "2 Rh at 2.13 Å, 2 Ca at 2.30 Å and 2 Na at 2.51 Å", "O2": "1 Rh at 2.16 Å, 4 Ca at 2.32 Å and 1 Na at 2.42 Å"}, "shortest_distances_of_other_pairs_Å": {"Na–Na": 3.25, "Ca–Ca": 3.25, "Rh–Rh": 3.25, "Na–Ca": 3.25, "Ca–Rh": 3.25, "Na–Rh": 3.29}, "lowest_mixture_of_other_formulas": [{"formula": "CaO", "space_group": "Fm-3m", "share_of_atoms": 0.5, "formation_energy_eV_per_atom": -3.219, "structure_is_from": "the Materials Project"}, {"formula": "NaRhO2", "space_group": "R-3m", "share_of_atoms": 0.5, "formation_energy_eV_per_atom": -1.351, "structure_is_from": "the Materials Project"}], "energy_above_that_mixture_meV_per_atom": 28}, "structure": {"cell": {"a": 6.585, "b": 9.147, "c": 3.251}, "sites": [["Na", "2a", 0, 0, 0], ["Ca", "4f", 0.25, 0.25, 0.5], ["Rh", "2b", 0.5, 0, 0], ["O", "4h", 0.2912, 0, 0.5], ["O", "4i", 0, 0.2642, 0]], "relaxed_in": "r²SCAN", "before_relaxation": {"source": "a calculated one, made by putting other elements into a structure from the Materials Project or the Crystallography Open Database and relaxing it with the learned potential PET-OMat", "space_group": "Cmmm", "cell": {"a": 6.639, "b": 9.225, "c": 3.291}, "sites": [["Na", "2a", 0, 0, 0], ["Ca", "4f", 0.25, 0.25, 0.5], ["Rh", "2b", 0.5, 0, 0], ["O", "4h", 0.2926, 0, 0.5], ["O", "4i", 0, 0.2632, 0]]}}, "notes_on_the_results": {"notes": ["Through its 6 O, Na shares edges with 2 Na, 8 Ca and 2 Rh, and corners with 6 Rh. Through its 6 O, Ca shares edges with 4 Na, 4 Ca and 4 Rh, and corners with 6 Ca (Ca–O–Ca 166 to 174°). Through its 6 O, Rh shares edges with 2 Na, 8 Ca and 2 Rh, and corners with 6 Na.", "No moments survive from a start with parallel spins.", "The band gap is direct, at the zone-boundary point k = (0, 1, 0). Here k is in the reciprocal axes of the conventional cell."]}, "run_times": {"relaxation_and_ground_state": ["r²SCAN single point, 2 runs (8 atoms): 4 s (96 k-points, spin-polarised) and 11 s (384 k-points) on 4 vCPUs.", "r²SCAN relaxation (8 atoms, 96 k-points, 5 steps): 10 s on 4 vCPUs (Intel Xeon).", "r²SCAN single point with band energies, 3 runs (8 atoms, 96 k-points): from 7 s (bands at 7 k-points) to 14 s (bands at 116 k-points) on 4 vCPUs (Intel Xeon), summing to 29 s.", "Together these used 3.6 vCPU-minutes."]}}